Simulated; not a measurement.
{"formula": "C13H13CuKN2O3S", "space_group": "P-1", "property": "Bader charges", "method": {"name": "r²SCAN+rVV10, with Bader's analysis of the density", "program": "our DFT code", "known_error": "In our tests on over 100 crystals, our DFT code's and VASP's mean charges of an element differed by 0.01 e in the median, and by about 0.3 e at most, in perchlorates, where our DFT code's match a calculation with all the electrons."}, "notes": ["Sites are numbered by element in the order of the structure's list, and are given only where an element's atoms differ by 0.05 e or more.", "A Bader charge is not an oxidation state: in a salt it's usually smaller, and in an alloy it also counts how the atoms share the space.", "Our own script averages the atoms' charges, and gives any maximum of the density on a bond between two like atoms of a non-metal or metalloid to those atoms.", "The remaining notes are on the crystal's structure and ground state.", "r²SCAN binds monovalent Cu in oxides too weakly against divalent Cu and the metal, by about 0.1 eV for each Cu atom in our test against measurement. So it makes Cu₂O unstable against CuO and Cu, though the real one is stable.", "Without a U, the gap in r²SCAN+rVV10 of a compound with moments on an open d shell can be several times too narrow.", "r²SCAN+rVV10 can choose the wrong magnetic order, or give one to a crystal that really has none."], "caution": "The crystal's structure or ground state is in some doubt; see the notes after the results.", "structure": {"cell": {"a": 8.367, "b": 9.53, "c": 9.872, "alpha": 75.9, "beta": 72.57, "gamma": 69.68}, "sites": [["K", "2i", 0.1221, 0.1694, 0.4312], ["Cu", "2i", 0.3299, 0.4485, 0.4163], ["C", "2i", 0.0393, 0.4315, 0.6691], ["C", "2i", 0.0352, 0.9254, 0.8373], ["C", "2i", 0.1035, 0.7728, 0.8311], ["C", "2i", 0.1418, 0.0195, 0.7664], ["C", "2i", 0.2773, 0.709, 0.7564], ["C", "2i", 0.2909, 0.7523, 0.3897], ["C", "2i", 0.3129, 0.9615, 0.6929], ["C", "2i", 0.3293, 0.2221, 0.9465], ["C", "2i", 0.3314, 0.5494, 0.7557], ["C", "2i", 0.3752, 0.7634, 0.0602], ["C", "2i", 0.3875, 0.8043, 0.686], ["C", "2i", 0.4744, 0.6951, 0.2942], ["C", "2i", 0.4844, 0.7921, 0.1433], ["O", "2i", 0.2098, 0.6537, 0.4559], ["O", "2i", 0.2267, 0.8881, 0.4008], ["O", "2i", 0.4503, 0.2442, 0.3841], ["N", "2i", 0.159, 0.3773, 0.5788], ["N", "2i", 0.4871, 0.4678, 0.7016], ["H", "2i", 0.0245, 0.6969, 0.8855], ["H", "2i", 0.0976, 0.0277, 0.1035], ["H", "2i", 0.0889, 0.1403, 0.7696], ["H", "2i", 0.2281, 0.495, 0.8052], ["H", "2i", 0.2466, 0.2057, 0.8882], ["H", "2i", 0.2417, 0.77, 0.1229], ["H", "2i", 0.2666, 0.332, 0.9832], ["H", "2i", 0.3326, 0.1366, 0.0431], ["H", "2i", 0.3682, 0.846, 0.9621], ["H", "2i", 0.3949, 0.0349, 0.6375], ["H", "2i", 0.4338, 0.6507, 0.0287], ["H", "2i", 0.426, 0.9079, 0.1679], ["H", "2i", 0.4337, 0.2859, 0.6577], ["S", "2i", 0.125, 0.4976, 0.2067]], "relaxed_in": "r²SCAN+rVV10", "starting_structure": "a measured one from the Crystallography Open Database"}, "values": {"mean_charges_e": {"K": 0.89, "Cu": 1.14, "C": 0.29, "O": -1.24, "N": -1.35, "H": 0.04, "S": 0.21}, "charges_of_unlike_sites_e": {"C1": 0.49, "C2": -0.02, "C3": -0.07, "C4": -0.07, "C5": -0.01, "C6": 1.72, "C7": -0.07, "C8": -0.03, "C9": 0.67, "C10": -0.03, "C11": 0.74, "C12": 0.32, "C13": 0.07, "O1": -1.22, "O2": -1.29, "O3": -1.21, "N1": -1.43, "N2": -1.28, "H1": 0.06, "H2": 0.05, "H3": 0.05, "H4": 0.08, "H5": 0.01, "H6": 0.01, "H7": 0.0, "H8": 0.0, "H9": 0.02, "H10": 0.07, "H11": 0.01, "H12": 0.02, "H13": 0.07}, "mean_basin_volumes_Å3": {"K": 20.8, "Cu": 10.9, "C": 9.3, "O": 16.3, "N": 14.2, "H": 6.5, "S": 30.8}}, "ground_state": {"method": "r²SCAN+rVV10", "program": "our DFT code", "energy_above_hull_meV_per_atom": 183, "magnetic_order": "ferromagnetic", "kind_of_order_is_decided_in_this_method": false}, "notes_on_the_results": {"notes": ["The remaining notes are on the crystal's structure and ground state.", "The magnetic order is undecided, since the lowest states are too close to rank with confidence."]}, "run_times": {"this_property": ["Our DFT code, r²SCAN+rVV10 single point with Bader charges (68 atoms, 60 k-points, spin-polarised): 2.1 min on 16 vCPUs (AMD EPYC)."]}}